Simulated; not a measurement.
{"material": "amorphous As₄₅Ge₂₅Se₃₀", "nominal_atomic_percent": {"As": 45.0, "Ge": 25.0, "Se": 30.0}, "how_its_cells_were_made": "A learned potential (a NEP) cooled 6 melts of about 99 atoms (starting temperature 1200 K) at 0.7 K/ps, under 0.3 GPa, and another, PET-MAD, annealed them. VASP, in r²SCAN+rVV10 without spin, then relaxed each glass's atoms and volume at 0 K. The melts were cooled under a load, which was chosen to bring six trial glasses near their measured densities. So fast a quench leaves more disorder than a real glass has, and the composition may really crystallise or unmix.", "cells": 6, "density": {"method": "The volume that VASP's r²SCAN+rVV10 gave after the learned potential's quench.", "known_error": "It was about 4% under the measured density in 32 chalcogenide glasses and films.", "g_per_cm3": 4.7}, "thermal_conductivity": {"method": "Calculated by the harmonic theory of Allen and Feldman, in r²SCAN+rVV10 without spin, by our plane-wave PAW DFT code. That relaxed each cell's atoms again at its volume, to 0.003 eV/Å, and found its force constants by perturbation theory, at 300 eV and Γ. They were interpolated to 4×4×4 wavevectors, with the long-ranged forces of the Born charges. Those forces are left out in cells 2, 3, 4 and 5, where the filled and empty levels at that k-point, which may be a defect's, lie within 0.5 eV, and the levels there are smeared by 0.05 eV. A mode's diffusivity sums its couplings to the others by the heat flux, and we gave that sum's delta function a Gaussian's standard deviation of 0.45 to 0.48 meV, which is four spacings of the lower half of the modes. The modes have Bose–Einstein statistics, and the structure is frozen at every temperature. Anharmonicity, the long free paths of sound waves, any electrons' heat and a film's interfaces are left out.", "known_error": "It usually reads low, and it failed its check on changes. For about 35 chalcogenide glasses and films at room temperature, it gave a median of about 0.75 of the measured value, and 0.6 to 1.15 for eight in ten. Most bulk selenides read about 0.7, as did Ge₂Sb₂Te₅, the best-measured film, while one laboratory's films and two Te-rich glasses mostly read high. It followed the changes among bulk Ge–Ga–Se glasses, but among like tellurides it did worse than assuming none. Other temperatures are unchecked, and many such glasses soften or crystallise below 600 K.", "numerical_tests": "In tests on about ten chalcogenide cells, another k-point moved the value at 300 K by up to 4%, and the recommended 500 eV by about 1% at most. Leaving out the Born charges' forces lowered it by 2 to 6%. VASP's force constants, with our own sum, gave 7% more in one cell. Twice the atoms moved GeSe₂'s by −1 ± 3%.", "at_300_k_w_per_m_k": 0.184, "its_standard_error_over_the_cells": 0.001, "by_cell_at_300_k_w_per_m_k": {"1": 0.183, "2": 0.188, "3": 0.187, "4": 0.185, "5": 0.18, "6": 0.181}, "thermal_diffusivity_at_300_k_mm2_per_s": 0.125, "by_temperature_w_per_m_k": {"100 K": 0.163, "150 K": 0.175, "200 K": 0.18, "250 K": 0.183, "300 K": 0.184, "400 K": 0.185, "500 K": 0.186, "600 K": 0.187}}, "minimum_thermal_conductivity": {"method": "Cahill and Pohl's formula, for comparison, with the speeds of sound from Voigt's averages of VASP's r²SCAN+rVV10 elastic constants. For those a learned potential proposed how the ions follow a strain.", "known_error": "It reads high. For about 35 chalcogenides, the value at 300 K was a median 1.3 times the measured one, and 1.1 to 2.1 for eight in ten. Such cells' Young's moduli average about 14% under the measured ones, so the speeds are probably a little low.", "longitudinal_and_transverse_speeds_km_per_s": [2.83, 1.56], "at_300_k_w_per_m_k": 0.36, "at_high_temperature_w_per_m_k": 0.37}, "thermodynamics": {"method": "Our harmonic sums over the same r²SCAN+rVV10 modes of our DFT code, at constant volume.", "known_error": "They weren't checked against measurements. They leave out anharmonicity, expansion, the glass transition and the configurational entropy.", "heat_capacity_j_per_g_k": {"100 K": 0.22, "150 K": 0.268, "200 K": 0.292, "250 K": 0.305, "300 K": 0.312, "400 K": 0.32, "500 K": 0.323, "600 K": 0.325}, "vibrational_entropy_at_300_k_j_per_k_and_mole_of_atoms": 38.1, "zero_point_energy_mev_per_atom": 28.6}, "vibrations": {"method": "Our sums over the same harmonic r²SCAN+rVV10 modes and Allen–Feldman diffusivities of our DFT code, with the cells pooled. A participation ratio is 1 where all atoms share a mode's energy equally.", "known_error": "They weren't checked against measurements. In four cells of various glasses, VASP's wavenumbers agreed within about 5 cm⁻¹ (root mean square). So small a cell describes the lowest band poorly, and overstates a localised mode's participation ratio.", "columns": ["per cent of the modes", "their mean diffusivity in mm²/s", "per cent of the conductivity at 300 K", "their mean participation ratio at Γ", "per cent of the infrared intensity at Γ, by the Born charges of cells 1 and 6"], "by_wavenumber_per_cm": {"0 to 20": [0.9, 0.903, 7.0, 0.37, 0.3], "20 to 40": [5.8, 0.378, 18.5, 0.44, 1.1], "40 to 60": [8.7, 0.267, 19.4, 0.47, 2.0], "60 to 80": [10.3, 0.209, 18.0, 0.48, 2.3], "80 to 100": [9.9, 0.168, 13.9, 0.48, 3.5], "100 to 120": [8.5, 0.131, 9.1, 0.46, 3.3], "120 to 140": [6.0, 0.08, 3.9, 0.37, 2.8], "140 to 160": [2.9, 0.028, 0.6, 0.16, 4.2], "160 to 180": [3.7, 0.025, 0.7, 0.14, 5.4], "180 to 200": [5.3, 0.027, 1.1, 0.15, 7.9], "200 to 220": [6.8, 0.022, 1.2, 0.15, 13.9], "220 to 240": [9.8, 0.03, 2.2, 0.21, 12.8], "240 to 260": [10.0, 0.032, 2.4, 0.21, 16.4], "260 to 280": [7.2, 0.027, 1.4, 0.16, 14.2], "280 to 300": [4.0, 0.015, 0.4, 0.09, 9.2], "300 to 320": [0.3, 0.005, 0.0, 0.05, 0.8]}}, "run_times": ["r²SCAN+rVV10 relaxation, perturbation theory with a field and Allen–Feldman sums in our DFT code, 2 runs (97 to 99 atoms): 903 to 1,168 s each on 16 vCPUs (AMD EPYC).", "r²SCAN+rVV10 relaxation, perturbation theory and Allen–Feldman sums in our DFT code, 4 runs (99 to 101 atoms): 558 to 857 s each on 16 vCPUs (AMD EPYC)."]}